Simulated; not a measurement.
{"defect": "a dangling bond on Si, backed by two N and one O", "passivant": "Cl", "place": "3.5 Å into the amorphous Si₂N₂O from interface 1, Si(001) under Si₂N₂O", "stack": "Si₂N₂O on Si(001)", "series": ["one dangling bond's passivants (at H178, a dangling bond on Si, backed by two N and one O) in a stack of Si₂N₂O on Si(001), by the passivant", "Cl on the dangling bonds in a stack of Si₂N₂O on Si(001)"], "model": "The clean cell has 244 atoms and is 11.5 × 11.5 Å in the plane. It repeats 18 Å of Si and 10 Å of amorphous Si₂N₂O, with no vacuum. In the plane the Si has r²SCAN's lattice constant (a = 5.444 Å). The film is one small, fully bonded network of about 2.9 g/cm³, which stands in for the glass. The channel's atoms with one, two and three bonds to O or N number 2, 6 and 1 at interface 1, and 2, 6 and 1 at interface 2. The cell is one of 48 networks that were annealed by switching bonds under a model of springs, with eight H atoms on chosen sorts of site. The learned potential PET-MAD relaxed the lowest, and r²SCAN chose among eight for a low energy, a clean gap, a small field in the channel and a usual density. The first choice broke bonds as it aged, and this is a later one. The cell was aged until 47 anneals and pushes with PET-MAD proposed nothing that r²SCAN put 0.01 eV lower. r²SCAN then relaxed its atoms and its period. A real interface has many local structures, and this is only one.", "method": "Plane-wave PAW DFT in our DFT code, with waves that fade out about a cutoff of 510 eV and end at 561, the one k-point (¼, ¼, ¼) and 0.01 eV of Gaussian smearing. The meta-GGA r²SCAN and the screened hybrid HSE06 each relaxed all the atoms, at a fixed lattice. The learned potential PET-MAD, which knows no charge, relaxed 12 starts of the bare defect and 40 with the passivant, and proposed their forms. Rough neutral single points, and then the relaxed states' orbitals, suggested which charges could be stable with the Fermi level between about -1.6 and 2.7 eV on HSE06's scale below. No charge past ±4 was tried, nor past ±2 in a cell that differs from the clean one only by an O atom or an added H. r²SCAN relaxed the likeliest forms, and any that were built by rule, with the charge +1, 0 or −1 when bare and 0 with the passivant. In each charge that the passivated one held, it also relaxed any new form among the lowest two that another learned potential found from those forms and 32 or more distortions. For the passivated defect that search had two rounds, whose starts and forms are counted together, repeats included. The second had more and other distortions, and handed up to twice as many forms to r²SCAN. HSE06 relaxed the lowest of them, and further starts. Each charge's lowest state was then solved again with a free spin and a search for lower electronic states. A charge counts only if it stays at the defect, and its periodic images are removed by this study's own solution of Komsa and Pasquarello's model for layered dielectrics. The single points are only of the charges that HSE06 holds. So small a cell can't show a shallow level. A layer's band edges are calculated apart, in the same functional on a k-mesh, and lined up by the potential at its inner atoms. They are the bulk material's, and lack a thin layer's confinement, though a monolayer's are those of the lone sheet. A crystal's have r²SCAN's shift from spin–orbit coupling, which nothing else has, and a glass's lie in the tails of its bands. No energy has vibrations or temperature.", "known_errors": "Against 10 measured activation energies of H₂'s reaction with dangling bonds and of the H's loss, with zero-point terms, HSE06 was 0.35 eV off on average (16% of their size). That missed our marks, but beat predicting no change between like cases. The others' mean misses were: HISS 0.36 eV (17%), r²SCAN 0.39 eV (18%). At the Si and Ge of a channel, its barriers counted from H₂ in the gas were on average 0.33 eV too low (21%), and its energies to free an H atom 0.48 eV too high (18%). Some of the measured barriers count from H₂ dissolved in the oxide, which could move that first error by 0.1 eV (6%) either way. Those are all in Si, SiGe, SiC or SiO₂, and no other material's, passivant's or step's energy was checked. r²SCAN's anharmonic X–H stretches were on average 2.6% from 12 measured ones, some of them on free surfaces. That failed our check, as it did no better between like cases than predicting no change. Against 10 measured levels of dangling bonds at Si and SiC under SiO₂, HSE06 was 0.58 eV off on average (28% of the gap). That failed our check, as it did no better between like cases than predicting no change. On Si its +1/0 levels were on average 0.31 eV too low (28%), and its 0/−1 levels 0.13 eV too high (12%). On SiC those of a C adatom over a second-layer C, which may not be the measured centre, were 2.01 eV too high (62%). Against 46 measured levels of main-group defects in bulk crystals, placed in the middle of such stacks' channels, HSE06 gave a value for 43, and was 0.13 eV off on average (7% of the gap). That missed our marks, but beat predicting no change between like cases. Against 24 measured levels of transition metals placed likewise, HSE06 was 0.18 eV off on average (13% of the gap). That passed our check. Against 9 measured levels in insulators, which are less surely assigned, HSE06 gave a value for 7, and was 0.54 eV off on average (8% of the insulator's calculated gap), mostly too low. That missed our marks, but beat predicting no change between like cases. Against 36 measured valence offsets at insulators, HSE06 was 0.73 eV off on average (36% of their size), mostly too low. That missed our marks, but beat predicting no change between like cases. HSE06's isotropic hyperfine couplings were a median of 22% from 9 measured ones. That missed our marks, but beat predicting no change between like cases. A 4×4 k-mesh moved r²SCAN's formation energies of seven defects by up to 0.03 eV (about 1%) in a stack on Si that is 12 Å wide, and a Si vacancy's by 0.18 eV (about 5%) in one of 11 Å. The search for forms had one round unless the method says two, and it can miss a lower one, above all in a glass. After one round, a harder search put some charge over 0.1 eV lower in r²SCAN in 18 of 70 random defects, by 0.55 eV on average (19% of those formation energies) and up to 1.3. After two, a third round did so in 8 of 50 others, by 0.47 eV on average (23% of those formation energies) and up to 1.0. A state with fewer than two unpaired electrons had our DFT code's light search for lower electronic states, and its standard one lowered none of 180 such states. In 139 defects, VASP's r²SCAN levels on the same structures differed by 0.02 eV on average (0.8% of the first layer's HSE06 gap). In 73 cases drawn at random, a wider search from another seed found a passivated form over 0.1 eV lower in r²SCAN for 21, by up to 3.44 eV (74% of its binding energy). In 69 cases, VASP's r²SCAN binding energy on the same structures differed by 0.03 eV on average (0.5%).", "notes": ["The stack was built round an H atom at this site, so a larger passivant may have less room than one that was there as the insulator grew.", "In each charge the search preferred forms in which the passivant stays as a cap on that atom. One with other bonds can be lower.", "Bare: The defect may have further levels in its own layer's wider gap, since a charge whose orbital lies in the bands of Si can't be kept on it here.", "Bare: At a level outside the gap of Si, one of the two charges would in time give its carrier to those bands. It stays at the defect here, since this thin cell's gap is wider or its own atoms hold it.", "With the passivant: No other charge was run, as no form had an orbital at the defect that could take one in that range. This cell can't show a shallow level.", "With the passivant: The defect may have further levels in its own layer's wider gap, since a charge whose orbital lies in the bands of Si can't be kept on it here."], "conventions": "Edges, levels and orbitals count from each functional's own valence edge of Si, where that layer comes nearest to the bare defect. A built-in field makes that edge vary with depth, which moves any energy that changes the charge. A binding energy is what it takes to remove the passivant, and a reaction energy is negative where passivation gives energy off. An energy at an edge or at mid-gap has the Fermi level there in Si, and each defect in its lowest held charge. Atoms keep their numbers in the clean stack, added ones follow those, and z runs across the layers. Each near atom is at its periodic image nearest the defect, so a bond may cross the cell's edge. An IAO charge is an atom's charge in our DFT code's intrinsic atomic orbitals.", "band_edges_eV": {"HSE06": {"Si": {"valence": 0.0, "conduction": 1.13}, "amorphous Si₂N₂O": {"valence": -1.62, "conduction": 3.38}}, "HISS": {"Si": {"valence": 0.0, "conduction": 1.41}, "amorphous Si₂N₂O": {"valence": -1.92, "conduction": 3.96}}, "TASK": {"Si": {"valence": 0.0, "conduction": 1.0}, "amorphous Si₂N₂O": {"valence": -1.51, "conduction": 3.79}}, "r²SCAN": {"Si": {"valence": 0.0, "conduction": 0.76}, "amorphous Si₂N₂O": {"valence": -1.26, "conduction": 2.81}}, "G₀W₀ from HSE06, in the bulk crystal, on HSE06's scale, with no like correction to the defect's levels": {"known_error": "G₀W₀'s edges aren't shown to be better than the hybrids'. It has no vertex terms or vibrations, its gap of Si is 1.41 eV, or 26% over the 1.12 measured at room temperature, and a start from r²SCAN made seven crystals' gaps 6 to 15% narrower.", "Si": {"valence": -0.55, "conduction": 0.86}}}, "binding_energy_eV": {"against a free Cl atom": {"with both in charge 0": {"HSE06": 3.53, "HISS": 3.62, "r²SCAN": 3.67}, "at the valence edge": {"HSE06": 3.53, "HISS": 3.62, "r²SCAN": 3.67}, "at mid-gap": {"HSE06": 3.53, "HISS": 3.62, "r²SCAN": 3.67}, "at the conduction edge": {"HSE06": 3.53, "HISS": 3.62, "r²SCAN": 3.67}}}, "reaction_energy_at_mid-gap_eV": {"exchanging atoms with Cl₂ molecules": {"HSE06": -2.23, "HISS": -2.41, "r²SCAN": -2.38}, "from HCl, giving off 1/2 H₂": {"HSE06": -1.25, "HISS": -1.4, "r²SCAN": -1.41}}, "effect on the gap of Si": {"bare, it is neutral across the gap; with the passivant, it is neutral across the gap": ["HSE06", "HISS", "r²SCAN"]}, "lowest_held_charges_as_the_Fermi_level_rises_through_that_gap": {"bare": {"HSE06": ["0"], "HISS": ["0"], "TASK": ["0"], "r²SCAN": ["0"]}, "passivated": {"HSE06": ["0"], "HISS": ["0"], "r²SCAN": ["0"]}}, "charge_transition_levels_eV": {"bare": {"+1/0": {"HSE06": -0.45, "HISS": -0.35, "TASK": -0.82, "r²SCAN": -0.82}, "0/−1": {"HSE06": 1.35, "HISS": 1.69, "TASK": 1.37, "r²SCAN": 1.11}}, "passivated": "No deep level was found."}, "agreement_of_the_functionals": {"spread_of_the_binding_energy_at_mid-gap": "0.14 eV, or 4% of HSE06's binding energy", "all_give_the_reaction_with_the_elements_one_sign": true, "all_give_one_effect_on_the_gap": true}, "bare_at_mid-gap_in_HSE06": [{"charge": "0", "net_spin_moment_mu_B": 1, "atoms": [{"atom": "Si177", "bonds_angstrom": {"O224": 1.637, "N145": 1.75, "N136": 1.755}, "bond_angles_degrees": [100.0, 107.4, 108.0], "iao_charge": 1.19, "iao_charge_in_the_clean_stack": 1.35}], "largest_move_of_a_host_atom_angstrom": {"within 5 Å": 0.07, "beyond": 0.03}, "hirshfeld_spins": {"Si177": 0.64}, "hyperfine_couplings_MHz": [{"atom": "Si177", "isotope": "Si-29", "isotropic": -1067.2, "principal_values": [-1197.0, -1002.7, -1001.9]}, {"atom": "O224", "isotope": "O-17", "isotropic": -56.1, "principal_values": [-70.9, -49.3, -48.1]}, {"atom": "N145", "isotope": "N-14", "isotropic": 35.4, "principal_values": [31.0, 31.5, 43.9]}, {"atom": "N136", "isotope": "N-14", "isotropic": 29.9, "principal_values": [26.9, 27.2, 35.4]}], "localised_orbitals": [{"eV": -1.05, "spin": "up", "filling": 1.0, "share_on_the_near_atoms": 0.43, "largest_shares": {"Si177": 0.25, "N145": 0.05}}, {"eV": 2.13, "spin": "down", "filling": 0.0, "share_on_the_near_atoms": 0.7, "largest_shares": {"Si177": 0.43}}], "included_correction_for_periodic_images_eV": 0.0}], "passivated_in_HSE06": [{"charge": "0", "net_spin_moment_mu_B": 0, "atoms": [{"atom": "Cl245", "bonds_angstrom": {"Si177": 1.964}, "iao_charge": -0.23}, {"atom": "Si177", "bonds_angstrom": {"O224": 1.61, "N145": 1.713, "N136": 1.716, "Cl245": 1.964}, "bond_angles_degrees": [104.3, 106.0, 108.1, 110.4, 111.7, 115.7], "iao_charge": 1.46, "iao_charge_in_the_clean_stack": 1.35}], "new_bonds_angstrom": {"Si177–Cl245": 1.96}, "largest_move_of_a_host_atom_angstrom": {"within 5 Å": 0.47, "beyond": 0.18}, "included_correction_for_periodic_images_eV": 0.0, "near_atoms_angstrom": {"Si177": [0.43, -0.84, -0.28], "Cl245": [-0.43, 0.84, 0.28], "O224": [2.01, -0.58, -0.16], "N136": [0.15, -1.05, -1.96], "N145": [-0.05, -2.24, 0.59], "O220": [-2.42, -0.95, -1.05], "Si184": [-1.46, -0.77, -2.36], "H168": [-2.11, -1.4, 1.49], "H174": [-0.21, 2.66, -1.93], "O230": [-0.16, 2.44, 2.3], "O231": [-1.98, 2.59, -1.06], "Si196": [2.79, -2.03, -0.31], "Si190": [0.76, -2.61, -2.42], "Si182": [-0.61, -3.67, -0.29], "Si197": [1.03, -3.29, 1.54], "O239": [2.03, -2.9, -1.45], "Si204": [-1.61, 2.1, 2.89], "N125": [-2.72, 2.49, 1.7], "Si206": [-2.26, 3.52, 0.27]}}], "run_times": ["r²SCAN relaxation in our DFT code, 8 runs (243 to 244 atoms): 43 to 255 s each on 16 vCPUs (AMD EPYC).", "search of the defect's forms with the learned potential PET-MAD, 3 runs (243 to 244 atoms): 222 to 322 s each on 16 vCPUs (AMD EPYC).", "r²SCAN single point with a search for lower states in our DFT code, 4 runs (243 to 244 atoms): 87 to 236 s each on 16 vCPUs (AMD EPYC).", "r²SCAN rough single points on the proposed forms in our DFT code, 4 runs (243 to 244 atoms): 49 to 117 s each on 16 vCPUs (AMD EPYC, Intel Xeon 6975P-C).", "HSE06 relaxation in our DFT code (244 atoms): 251 s on 16 vCPUs (AMD EPYC).", "HSE06 single point with a search for lower states in our DFT code (244 atoms): 364 s on 32 vCPUs (AMD EPYC).", "HSE06 relaxation in our DFT code, 3 runs (243 atoms): 14 to 20 s each on one H200.", "HSE06 single point with a search for lower states in our DFT code, 3 runs (243 atoms): 28 to 40 s each on one H200.", "HISS single point with a search for lower states in our DFT code, 3 runs (243 atoms): 45 to 48 s each on one H200.", "HISS single point with a search for lower states in our DFT code (244 atoms): 365 s on 32 vCPUs (AMD EPYC).", "TASK single point with a search for lower states in our DFT code, 4 runs (243 to 244 atoms): 93 to 298 s each on 16 vCPUs (AMD EPYC).", "r²SCAN relaxation in our DFT code, 2 runs (244 atoms): 11 to 26 s each on one H100.", "relaxations with a learned potential, and not DFT, 2 runs (244 atoms): 6 to 7 s each on one shared H100.", "r²SCAN single point with a search for lower states in our DFT code (244 atoms): 11 s on one H100.", "HSE06 relaxation in our DFT code (244 atoms): 15 s on one H100.", "HSE06 single point with a search for lower states in our DFT code (244 atoms): 30 s on one H100.", "HISS single point with a search for lower states in our DFT code (244 atoms): 46 s on one H100."]}